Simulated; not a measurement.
{"formula": "Cu2CdGeTe2Se2", "space_group": "C2", "property": "Pockels effect", "method": {"name": "r²SCAN perturbation theory for χ⁽²⁾, the Raman tensors and the Born charges, and r²SCAN+rVV10 finite displacements for the vibrations at Γ, in a clamped cell at 0 K and at low optical frequency", "program": "The DFT code, with our own scripts for combining those by Veithen, Gonze and Ghosez's formula", "known_error": "The error of these figures isn't known, since our tests against measurement counted no such run."}, "notes": ["Copper's filled 3d levels lie too high in r²SCAN, which often makes the gap far too narrow, so the electrons' response may be several times too large.", "If spin–orbit coupling, which this response leaves out, makes the real gap narrower than r²SCAN's is without it, the electrons' response is probably larger, and if it closes or inverts the gap these values don't hold.", "The remaining notes are on the crystal's structure and ground state.", "The ground state's two gaps alone don't show whether spin–orbit coupling has inverted the bands.", "r²SCAN+rVV10 puts Cu's and Ag's filled d levels too high, so such a compound's gap is typically 0.6 to 1.1 eV too narrow, and can close."], "caution": "Some of these results are doubtful; see the notes after them.", "structure": {"cell": {"a": 12.835, "b": 5.953, "c": 5.943, "beta": 116.65}, "sites": [["Cu", "4c", 0.2498, 0, 0.2764], ["Cd", "2a", 0, 0.4912, 0], ["Ge", "2b", 0, 0.0285, 0.5], ["Te", "4c", 0.1401, 0.7749, 0.8708], ["Se", "4c", 0.1336, 0.2421, 0.3976]], "relaxed_in": "r²SCAN+rVV10", "starting_structure": "a calculated one from the Open Quantum Materials Database"}, "values": {"largest_r_pm_per_V": null, "largest_n3r_pm_per_V": null, "largest_n3r_over_the_permittivity_along_the_field_pm_per_V": null}, "ground_state": {"method": "r²SCAN+rVV10", "program": "dft", "energy_above_hull_meV_per_atom": 21, "magnetic_order": "none"}, "notes_on_the_results": {"notes": ["This run failed a check, so its figures are only in these notes, as calculated, and aren't given as values. In r²SCAN+rVV10 the gap is only 0.18 eV, under our limit of 0.3 eV, below which a response of third order may be far off. In r²SCAN+rVV10 the least direct gap is only 0.18 eV, under our limit of 0.7 eV, below which a response of third order depends strongly on the gap, and may not be converged. In r²SCAN+rVV10 the least direct gap is only 0.18 eV, under our limit of 0.3 eV, below which the response to a field may not be converged.", "The electrons' response keeps r²SCAN's own gap, which is about 0.2 eV on its k-mesh, though a mesh can miss the band edges. The cell is clamped, as above its acoustic resonances, so the part that a piezoelectric strain adds is left out.", "r in pm/V, with its electrons' and its ions' parts in brackets, and x along a, y along b and z normal to both: r₄₃ = +11.9 (+11.8, +0.04), r₃₂ = +11.2 (+11.1, +0.08), r₄₁ = +11.0 (+10.7, +0.34), r₅₂ = +8.75 (+8.81, −0.05), r₆₃ = +8.49 (+8.44, +0.05), r₆₁ = −7.41 (−8.48, +1.07), and the other independent entries are smaller.", "The largest coefficient for any polarisation of the light and direction of the field is 18.1 pm/V, for light polarised at θ = 41° from z and φ = 69° from x, and a field at θ = 42° from z and φ = 49° from x. The clamped permittivity along that field is 16.0.", "Of that coefficient, taken as positive, the electrons give +17.6 pm/V and the ions +0.51. The ions' largest parts come from the vibrations at 161 cm⁻¹ (+0.85 pm/V, with its kinetic energy 51% on Te and 39% on Se), 224 cm⁻¹ (−0.58 pm/V, with 69% on Ge and 23% on Te) and 180 cm⁻¹ (−0.57 pm/V, with 73% on Se and 17% on Cu).", "The electrons' refractive index n at low frequency is 3.569 for light polarised at θ = 24° from z and φ = 180° from x; 3.591 along b; 3.867 at θ = 66° from z and φ = 0° from x (x lies along a, and z is normal to a and b). A field E changes the refractive index n by −n³rE/2.", "The product n³r reaches 895 pm/V, for about the same light and field as r.", "The ratio of n³r to the clamped permittivity along the field reaches 56.7 pm/V, for about the same light and field as n³r. That permittivity is 15.7."]}, "run_times": {"this_property": ["r²SCAN DFPT Raman tensors and χ⁽²⁾ with their ground state (8 atoms, 4×4×4 k-mesh, 8×8×8 k-mesh for the density and further k-points of its own for the field's response): 44 min on 16 vCPUs (AMD EPYC).", "r²SCAN+rVV10 finite-difference Γ-point phonons with their ground state (8 atoms, 200 k-points): 3.0 min on 16 vCPUs (AMD EPYC).", "r²SCAN DFPT permittivity and Born charges with their ground state (8 atoms, 200 k-points, 9×9×9 k-mesh for the density and further k-points of its own for the field's response): 2.4 min on 16 vCPUs (AMD EPYC).", "Together these used 13 vCPU-hours."]}}